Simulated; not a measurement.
{"title": "H* + H* → H₂(g), at two top atoms that face each other across a trough (Ga–H and Sb–H) on GaSb(110)", "sort": "recombinative desorption", "process": "epitaxy on GaSb from the vapour, or its doping, pretreatment or contamination", "equation": "H* + H* → H₂(g)", "surface": "GaSb(110): unreconstructed, and the face of cleavage rather than the usual one of growth. It is clean but for the reacting site. The site is two top atoms that face each other across a trough (Ga and Sb), which each bear H. In the equation, * marks a group on the surface.", "series": [{"series": "recombinative desorption, as the crystal changes (reaction: H* + H* → H₂(g); face: (110); cover of the other sites: none; site: two top atoms that face each other across a trough)", "what_changes": "the crystal", "here": "GaSb, at two top atoms that face each other across a trough (Ga–H and Sb–H)"}, {"series": "recombinative desorption, as the site changes (reaction: H* + H* → H₂(g); crystal: GaSb; face: (110); cover of the other sites: none)", "what_changes": "the site", "here": "at two top atoms that face each other across a trough (Ga–H and Sb–H)"}, {"series": "recombinative desorption, as the reaction changes (crystal: GaSb; face: (110); cover of the other sites: none; site: two top atoms that face each other across a trough)", "what_changes": "the reaction", "here": "H* + H* → H₂(g), at two top atoms that face each other across a trough (Ga–H and Sb–H)"}], "method": {"slab": "The slab has 5 atomic layers, and was built at the bulk's r²SCAN+rVV10 lattice constants. Its lowest layer is held, as is the underside's ending of H. The top's reconstruction and cover were chosen, and weren't tested against others. For this record DFT relaxed all but the 24 held atoms of the slab's 74 (Ga₃₀Sb₃₀H₁₄), in a periodic cell of 12.95 by 12.21 Å at 90° (1.58 nm²) that is 25 Å high.", "dft": "Plane-wave PAW DFT in our DFT code, with a cutoff of 510 eV (around which the plane waves fade out), a 2×2 mesh of k-points shifted from Γ by 0.5 and 0.5 of a step, Gaussian smearing of 0.02 eV and a dipole correction. Each gas is one molecule in a box, at the same cutoff. Structures were converged on r²SCAN+rVV10's own forces, to 0.03 eV/Å unless a doubt says otherwise, by our optimiser, in which a learned potential only chooses the next point. Each energy is then a single point with a search for lower electronic states, magnetic ones included. The values in HSE06-D3(BJ), rev-vdW-DF2, RPBE and ωB97M-V are such single points on r²SCAN+rVV10's structures, and not those methods' own minima or saddles. RPBE has no dispersion term, so can put a state that dispersion binds, as it does a large adsorbed molecule, far too high.", "search": "Paths were searched with the potential PET-MAD (PET-MAD-S 1.6, learned from r²SCAN without spin), with D3(BJ) added. From 1 choice of reacting atoms it relaxed 95 poses with the bonds half made, tried to climb from 1 of them to saddles, and drove the bonds from 10 other starts, and found 11 paths, repeats included. One of the lowest paths was then tried in DFT. Each saddle has a negative curvature in DFT, and was followed down on both sides. A lower path, or another reaction altogether, may exist.", "zero_point_terms": "They are harmonic, from the vibrations of 10 atoms at and around the reacting bonds, with all the others held. Each is for r²SCAN+rVV10's own states, and needn't suit a method whose value is between others.", "warnings": "The optimiser's points go through the program's interface for dynamics, which can warn of a trajectory's energy whenever the search jumps to an unrelated structure. A real change of electronic state at a given structure shows against its single point, and is then listed as a doubt."}, "known_errors": ["This sort of step missed our check against measurements. Against 6 measured barriers to the desorption of H₂ from Si, Ge and diamond, and of HCl and HBr from Ge, with zero-point terms added and the lowest of our mechanisms for each, r²SCAN+rVV10 was off by 0.33 eV on average (15% of their mean size), and too high in 4. On the same structures the error was 0.34 eV (15%) in HSE06-D3(BJ), 0.43 eV (19%) in rev-vdW-DF2, 0.49 eV (21%) in RPBE. Of 8 differences over 0.3 eV between those cases, r²SCAN+rVV10 had the right sign in 8, and was off by 0.63 eV (39%) on average. Most of the references rest on desorption peaks with an assumed prefactor, and are uncertain by about 15%. The largest misses, on diamond, are each for one mechanism. ", "In 94 random steps of this kind, a second search with two to four times the tries found a path more than 0.1 eV lower, or one with no barrier, in 6, where barriers averaged 1.0 eV. Six slower ones hadn't ended, and neither search can find a mechanism that wasn't among its routes.", "On our structures, mostly of non-metals, VASP's single points repeated 133 of r²SCAN+rVV10's barriers to 0.008 eV on average (1% of their mean size), and 159 reaction energies to 0.012 eV (1%). A finer k-mesh moved such values by under 0.01 eV on average (under 1%), and by 0.17 eV at most.", "Energies are electronic ones, extrapolated to no smearing, with no zero-point, thermal or entropy terms and no spin–orbit coupling. They hold for this slab and coverage, and the slab's size wasn't varied for this case."], "reacting_bonds": {"site_and_mechanism": "the two groups join and leave", "bonds_to_form": ["H73–H74"], "bonds_to_break": ["Ga8–H73", "Sb10–H74"]}, "outcome": "One saddle was found on the path.", "values": [{"quantity": "barrier", "definition": "The energy of the saddle less that of the surface before the step.", "eV": {"r²SCAN+rVV10": 0.65, "HSE06-D3(BJ)": 0.72, "rev-vdW-DF2": 0.51, "RPBE": 0.54, "ωB97M-V": 1.04}, "agreement": "The slab's 4 methods with dispersion span 0.53 eV, or 82% of r²SCAN+rVV10's value.", "zero_point_term_to_add_eV": {"r²SCAN+rVV10": -0.09}}, {"quantity": "reverse barrier", "definition": "The energy of the saddle less that of the path's end.", "eV": {"r²SCAN+rVV10": 1.08, "HSE06-D3(BJ)": 1.16, "rev-vdW-DF2": 1.03, "RPBE": 1.11, "ωB97M-V": 1.47}, "agreement": "The slab's 4 methods with dispersion span 0.44 eV, or 41% of r²SCAN+rVV10's value.", "zero_point_term_to_add_eV": {"r²SCAN+rVV10": -0.05}}, {"quantity": "reaction energy", "definition": "The energy of the products apart less that of the surface before the step. It's negative where the step releases energy. The surface after is the lowest of 2 relaxed forms.", "eV": {"r²SCAN+rVV10": -0.36, "HSE06-D3(BJ)": -0.33, "rev-vdW-DF2": -0.47, "RPBE": -0.63, "ωB97M-V": -0.32}, "agreement": "The slab's 4 methods with dispersion agree on the sign, and span 0.15 eV, or 42% of r²SCAN+rVV10's value. RPBE, without dispersion, has the same sign as r²SCAN+rVV10.", "zero_point_term_to_add_eV": {"r²SCAN+rVV10": -0.08}}, {"quantity": "reaction energy before anything leaves", "definition": "The energy of the path's end less that of the surface before the step.", "eV": {"r²SCAN+rVV10": -0.43, "HSE06-D3(BJ)": -0.43, "rev-vdW-DF2": -0.52, "RPBE": -0.57, "ωB97M-V": -0.43}, "agreement": "The slab's 4 methods with dispersion agree on the sign, and span 0.09 eV, or 21% of r²SCAN+rVV10's value. RPBE, without dispersion, has the same sign as r²SCAN+rVV10.", "zero_point_term_to_add_eV": {"r²SCAN+rVV10": -0.04}}, {"quantity": "desorption energy of what leaves", "definition": "The energy of the products apart less that of the path's end. It includes the surface's relaxation afterwards, and no barrier to it was searched for.", "eV": {"r²SCAN+rVV10": 0.07, "HSE06-D3(BJ)": 0.11, "rev-vdW-DF2": 0.05, "RPBE": -0.06, "ωB97M-V": 0.11}, "agreement": "The slab's 4 methods with dispersion agree on the sign, and span 0.06 eV. RPBE, without dispersion, has the opposite sign to r²SCAN+rVV10.", "zero_point_term_to_add_eV": {"r²SCAN+rVV10": -0.05}}], "rate_constants": {"about": "log₁₀ of rates in s⁻¹ over one saddle at one site, by harmonic transition-state theory. Each takes its method's energies, and r²SCAN+rVV10's quantum vibrations of the atoms that the zero-point terms cover, with those under 50 cm⁻¹ raised to that. The spread is that of the methods with dispersion. It isn't the whole error, since tunnelling, other paths, anharmonic motion and the other atoms' entropy are left out. None is given where a barrier is too low for the theory, or from a molecule that the method binds by under 3kT. They haven't been checked against measurements, and aren't rates of growth or etching.", "tables": [{"of": "From the surface before the step over the saddle.", "rates": [{"celsius": 400, "log10_per_second": {"r²SCAN+rVV10": 8.6, "HSE06-D3(BJ)": 8.0, "rev-vdW-DF2": 9.6, "RPBE": 9.3, "ωB97M-V": 5.6}, "spread_in_decades": 4.0}, {"celsius": 550, "log10_per_second": {"r²SCAN+rVV10": 9.4, "HSE06-D3(BJ)": 8.9, "rev-vdW-DF2": 10.2, "RPBE": 10.0, "ωB97M-V": 7.0}, "spread_in_decades": 3.2}, {"celsius": 700, "log10_per_second": {"r²SCAN+rVV10": 9.9, "HSE06-D3(BJ)": 9.5, "rev-vdW-DF2": 10.6, "RPBE": 10.5, "ωB97M-V": 7.9}, "spread_in_decades": 2.7}]}]}, "states": {"about": "All of these are r²SCAN+rVV10's, unless a key names another method. An atom's number is its place in the cell, and a bonded neighbour is any atom within about 1.3 times the sum of the covalent radii, which at a saddle can be a mere contact. Energies count from the surface before the step, with any arriving gas far away. An imaginary wavenumber is from DFT's curvature along a direction that the optimiser's model gave, so its size is a lower limit. Stiff vibrations are the harmonic ones above 1300 cm⁻¹, of the atoms around the reacting bonds alone. A slab's gap and edges are those of the whole thin slab at its k-points, surface states and underside included, so they aren't the material's own. Those points omit Γ, so they can overstate even the slab's gap, and serve only to compare states. Where a molecule has no bound empty level, its LUMO is a state of its box. The dipole is the whole cell's, and is positive where its positive end is on top.", "in_order": [{"state": "the surface before the step", "is": "a minimum", "energy_eV": 0.0, "lengths_Å": {"H73–H74": 3.45, "Ga8–H73": 1.57, "Sb10–H74": 1.7}, "stiff_vibrations_per_cm": [1877, 1949], "bonded_neighbours_Å": {"Ga8": "H73 1.57, Sb20 2.66, Sb5 2.68, Sb4 2.68", "Sb10": "H74 1.70, Ga1 2.66, Ga2 2.66, Ga22 2.70", "H73": "Ga8 1.57", "H74": "Sb10 1.70"}, "bader_charges_e": {"Ga8": 0.56, "Sb10": -0.01, "H73": -0.38, "H74": -0.26}, "gap_eV": {"r²SCAN+rVV10": 1.31, "HSE06-D3(BJ)": 1.67}, "band_edges_from_the_vacuum_eV": {"r²SCAN+rVV10": {"highest_filled": -5.07, "lowest_empty": -3.75}, "HSE06-D3(BJ)": {"highest_filled": -5.21, "lowest_empty": -3.54}}, "dipole_e_Å": 0.0}, {"state": "the path's start", "is": "a minimum", "energy_eV": 0.0, "lengths_Å": {"H73–H74": 3.45, "Ga8–H73": 1.57, "Sb10–H74": 1.7}}, {"state": "the saddle", "is": "a saddle", "energy_eV": 0.65, "lengths_Å": {"H73–H74": 1.31, "Ga8–H73": 1.71, "Sb10–H74": 1.89}, "angles_deg": {"Ga8–H73–H74": 143, "Sb10–H74–H73": 161}, "imaginary_wavenumber_per_cm": 1069, "stiff_vibrations_per_cm": [1393], "bonded_neighbours_Å": {"Ga8": "H73 1.71, Sb20 2.62, Sb4 2.67, Sb5 2.74", "Sb10": "H74 1.89, Ga2 2.64, Ga22 2.68, Ga1 2.72", "H73": "Ga8 1.71", "H74": "Sb10 1.89"}, "bader_charges_e": {"Ga8": 0.48, "Sb10": -0.18, "H73": -0.31, "H74": -0.07}, "gap_eV": {"r²SCAN+rVV10": 1.23, "HSE06-D3(BJ)": 1.56}, "dipole_e_Å": 0.04}, {"state": "the path's end", "is": "a minimum", "energy_eV": -0.43, "lengths_Å": {"H73–H74": 0.75, "Ga8–H73": 2.79, "Sb10–H74": 3.69}, "stiff_vibrations_per_cm": [4337], "bonded_neighbours_Å": {"Ga8": "Sb20 2.62, Sb4 2.63, Sb5 2.63", "Sb10": "Ga1 2.63, Ga2 2.63, Ga22 2.67", "H73": "H74 0.75", "H74": "H73 0.75"}, "bader_charges_e": {"Ga8": 0.35, "Sb10": -0.3, "H73": -0.01, "H74": 0.0}, "gap_eV": {"r²SCAN+rVV10": 1.36, "HSE06-D3(BJ)": 1.71}, "dipole_e_Å": 0.06}, {"state": "the surface after the step", "is": "a minimum", "bonded_neighbours_Å": {"Ga8": "Sb20 2.61, Sb5 2.63, Sb4 2.63", "Sb10": "Ga1 2.63, Ga2 2.63, Ga22 2.67"}, "bader_charges_e": {"Ga8": 0.33, "Sb10": -0.29}, "gap_eV": {"r²SCAN+rVV10": 1.35, "HSE06-D3(BJ)": 1.69}, "band_edges_from_the_vacuum_eV": {"r²SCAN+rVV10": {"highest_filled": -5.06, "lowest_empty": -3.72}, "HSE06-D3(BJ)": {"highest_filled": -5.2, "lowest_empty": -3.51}}, "dipole_e_Å": 0.03}, {"state": "the leaving gas", "is": "a molecule of H₂", "lengths_Å": {"H73–H74": 0.74}, "stiff_vibrations_per_cm": [4426], "bonded_neighbours_Å": {"H73": "H74 0.74", "H74": "H73 0.74"}, "bader_charges_e": {"H73": 0.0, "H74": 0.0}, "homo_lumo_gap_eV": {"r²SCAN+rVV10": 10.91, "HSE06-D3(BJ)": 11.48}}]}, "structures": {"about": "Positions in Å of the reacting groups and the atoms that hold them, with the vacuum along +z. The slab is periodic in its plane, so two bonded atoms may be printed a cell apart. The minima and saddles are r²SCAN+rVV10's.", "the path's start": "Ga1 -0.23 11.80 15.51; Ga2 4.57 11.81 15.52; Sb4 2.21 4.28 16.33; Sb5 6.42 4.29 16.31; Ga8 4.31 5.92 16.11; Sb10 2.17 10.70 15.82; Sb20 4.34 7.44 13.93; Ga22 2.21 8.97 13.75; H73 4.31 6.93 17.31; H74 2.17 9.64 17.16", "the saddle": "Ga1 -0.03 11.55 15.57; Ga2 4.56 11.68 15.50; Sb4 2.13 4.36 16.32; Sb5 6.26 4.54 16.39; Ga8 4.08 6.15 15.96; Sb10 2.35 10.33 16.03; Sb20 4.33 7.50 13.74; Ga22 2.21 9.03 13.69; H73 3.61 7.54 16.84; H74 2.97 8.68 16.73", "the path's end": "Ga1 0.00 11.67 15.53; Ga2 4.32 11.67 15.53; Sb4 2.15 4.27 16.28; Sb5 6.47 4.28 16.29; Ga8 4.31 5.58 15.54; Sb10 2.16 10.38 16.28; Sb20 4.32 7.57 13.84; Ga22 2.16 9.11 13.93; H73 4.50 7.00 17.93; H74 4.08 7.53 17.61"}, "run_times": ["relaxations with the learned potential PET-MAD and D3(BJ) (74 atoms): 30 s on 8 vCPUs (AMD EPYC).", "search for the step's paths with the learned potential PET-MAD and D3(BJ) (74 atoms): 307 s on 16 vCPUs (AMD EPYC).", "r²SCAN+rVV10 relaxation in our DFT code, with the learned potential PET-MAD choosing the steps, 3 runs (72 to 74 atoms): 82 to 211 s each on 16 vCPUs (AMD EPYC, Intel Xeon).", "r²SCAN+rVV10 single point in our DFT code, with a search for lower electronic states, 7 runs (72 to 74 atoms): 113 to 368 s each on 16 vCPUs (AMD EPYC, AMD EPYC 9755, Intel Xeon).", "r²SCAN+rVV10 search for saddles and their ends in our DFT code, with the learned potential PET-MAD choosing the steps (74 atoms): 1,108 s on 16 vCPUs (Intel Xeon).", "r²SCAN+rVV10 relaxation of a molecule in our DFT code, with the learned potential PET-MAD choosing the steps (2 atoms): 12 s on 8 vCPUs (AMD EPYC).", "r²SCAN+rVV10 single point of a molecule in our DFT code, with a search for lower electronic states (2 atoms): 20 s on 8 vCPUs (AMD EPYC).", "rev-vdW-DF2 single point of a molecule in our DFT code, with a search for lower electronic states (2 atoms): 16 s on 8 vCPUs (AMD EPYC 9755).", "RPBE single point of a molecule in our DFT code, with a search for lower electronic states (2 atoms): 5 s on 8 vCPUs (AMD EPYC 9755).", "HSE06-D3(BJ) single point of a molecule in our DFT code, with a search for lower electronic states (2 atoms): 13 s on 8 vCPUs (AMD EPYC 9755).", "ωB97M-V single point of a molecule in our DFT code, with a search for lower electronic states (2 atoms): 41 s on 8 vCPUs (AMD EPYC 9755).", "rev-vdW-DF2 single point in our DFT code, with a search for lower electronic states (74 atoms): 89 s on 16 vCPUs (AMD EPYC).", "RPBE single point in our DFT code, with a search for lower electronic states (74 atoms): 76 s on 16 vCPUs (AMD EPYC).", "HSE06-D3(BJ) single point in our DFT code, with a search for lower electronic states (74 atoms): 23 s on one H100.", "ωB97M-V single point in our DFT code, with a search for lower electronic states (74 atoms): 67 s on one H100.", "rev-vdW-DF2 single points on 3 structures in our DFT code, with a search for lower electronic states (74 atoms): 237 s on 16 vCPUs (AMD EPYC).", "RPBE single points on 3 structures in our DFT code, with a search for lower electronic states (74 atoms): 237 s on 16 vCPUs (AMD EPYC).", "HSE06-D3(BJ) single points on 3 structures in our DFT code, with a search for lower electronic states (74 atoms): 80 s on one H100.", "ωB97M-V single points on 3 structures in our DFT code, with a search for lower electronic states (74 atoms): 222 s on one H100.", "r²SCAN+rVV10 force constants by finite differences in our DFT code, 4 runs (72 to 74 atoms): 1,501 to 2,015 s each on 16 vCPUs (AMD EPYC 9755, Intel Xeon).", "r²SCAN+rVV10 force constants by finite differences in our DFT code (2 atoms): 36 s on 8 vCPUs (AMD EPYC 9755)."]}